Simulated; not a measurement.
{"fragment": "N2H4", "formula": "H4N2", "covered_by": "cymene*, 1 in the cell, or 0.6 a nm²", "abbreviations": {"cymene": "p-cymene, C10H14"}, "face": "Ru(0001)", "about": "Part of a network of reactions for the thermal atomic layer deposition of Ru on itself. The slab was cut from the crystal at rev-vdW-DF2's lattice (a = 2.711, c = 4.276 Å), and is 6.4 Å thick, with its lowest 50% of atoms held. In rev-vdW-DF2's tests of this slab with Cl, CO and an adatom, a finer k-mesh than the energies' moved an energy of adsorption by up to 0.01 eV (0.5%), a wider cell (where the site was the same) by 0.01 eV (0.6%), and more held layers by 0.07 eV (3.3%), where the percentages are of those energies' mean size.", "method": "Plane-wave PAW DFT in our DFT code. rev-vdW-DF2 made the structures and vibrations, from starts that learned potentials proposed, and r²SCAN+rVV10, optB88-vdW and RPBE are single points on those structures. optB88-vdW is close kin to rev-vdW-DF2, so their agreement shows little. RPBE has no dispersion, so it binds large fragments too weakly, to the slab and to each other. A star marks what is adsorbed. Energies are electronic, with no zero-point energy unless they say so. PET-MAD ran with D3 dispersion. The slab is Ru100, with its lowest 50 atoms held, in a cell of 1.59 nm² by 25 Å, with a dipole correction. Its k-mesh is 2×2 shifted for structures and 3×3 shifted for energies, which are extrapolated from a Gaussian smearing of 0.2 eV. Each energy had a search for lower electronic states. rev-vdW-DF2's also tested for a magnet, and the other methods have spin only where it found one. In a bond or a structure the slab's atoms are marked (s) and the layer's (l), and z is from the slab's highest atom under the layer alone. Atoms count as bonded within 1.22 times the sum of their covalent radii plus 0.1 Å, and hollows of different stacking aren't told apart. Wavenumbers are with the slab held still, so by the reduced mass the stretch of a bond to one of its atoms is too low, by up to about half where that atom is much the lighter. The layer is held still too, so the stretch of a heavy atom's bond to one of its light atoms can be several times too low. The layer's copies are spectators, and whatever the equation names is added to them. Every structure has that same count, which stay whole on the slab but are arranged anew, and its energy is taken against the layer alone, as its own search arranged it, which needn't be the lowest way. What is added can squeeze the spectators into the rest of a small cell, which can cost more than on a wide face at this coverage. Only a metal atom that is added, bare or in a complex, may bond to spectators, and not if one of its ligands is their like. Any other bond to one counts as another species, and so as another step. Whether such a layer would form, or last at a process's temperature, isn't tested here.", "the_layer_alone_in_rev-vdW-DF2": {"copies_by_their_bonds": {"C to 1 Ru (×5); H to 1 Ru": 1}}, "known_errors": ["Against 9 binding energies of H, O and small molecules on Ru, Rh and Ir, derived from measurements, the mean absolute error was 0.33 eV (29% of the mean size) in rev-vdW-DF2, 0.49 (43%) in r²SCAN+rVV10, 0.33 (29%) in optB88-vdW and 0.29 (25%) in RPBE. In rev-vdW-DF2, all of them were too strong. RPBE's error is mostly that of NH₃ and two alkanes, which it binds too weakly or not at all. In rev-vdW-DF2, 7 differences between them of over 0.2 eV (0.61 on average) were 25% off, and 100% had the right sign. So rev-vdW-DF2 missed our pass mark (0.2 eV and 25%, with differences under 50% off and 85% right in sign). Trends between faces are barely tested. No measured case had a halogen, a precursor or a large ligand, or was on Mo or a compound.", "That check is of clean faces. Among spectators only two values were checked, water's binding among O on Ru and CO's barrier to burning among O on Rh (with 0.44 of a layer, against the measured 0.5), and the mean absolute error was 0.18 eV (20% of the mean size) in rev-vdW-DF2, 0.33 (37%) in r²SCAN+rVV10, 0.18 (21%) in optB88-vdW and 0.27 (30%) in RPBE. These are too few for a pass.", "A lower arrangement may exist. A fragment that is no step's reactant has seldom had such a start.", "Of 161 random states and tops on covered faces, a search twice as long from another seed found one lower by over 0.1 eV for 29 (18%), by 1.12 eV at most, and only a higher one for 25. It found one for 1 of the 2 that had none.", "In 14 random cases with no spin in the narrower cells, VASP's r²SCAN+rVV10 gave the saddles' heights over their two ends within 0.008 eV of this program's on average (1.0% of their mean size), and 0.04 eV at worst."], "search": "The learned potential PET-MAD relaxed 73 starts, and then 32 changes to the lowest. Another learned potential relaxed the lowest again. DFT relaxed 4 of the proposed structures.", "reaction": "N2H4(g) → N2H4*", "its_energy_eV": {"covered": {"rev-vdW-DF2": -1.47, "r²SCAN+rVV10": -1.62, "optB88-vdW": -1.42, "RPBE": -0.51, "range": "1.11 eV, 88% of their mean size (0.20 eV without RPBE)", "signs": "agree"}, "clean": {"rev-vdW-DF2": -1.74, "r²SCAN+rVV10": -1.91, "optB88-vdW": -1.68, "RPBE": -0.78}}, "rise_from_the_clean_face_eV": {"rev-vdW-DF2": 0.27, "r²SCAN+rVV10": 0.29, "optB88-vdW": 0.26, "RPBE": 0.27, "range": "0.03 eV, 11% of their mean size (0.03 eV without RPBE)", "signs": "agree"}, "in_rev-vdW-DF2": {"bonded": "N to 1 Ru (×2)", "bonded_on_the_clean_face": "N to 1 Ru (×2)", "bonds_to_the_slab_Å": {"N1–Ru(s)": [2.2], "N4–Ru(s)": [2.2]}, "own_bonds_Å": {"N1–H2": 1.03, "N1–H3": 1.03, "N1–N4": 1.47, "N4–H5": 1.03, "N4–H6": 1.03}, "bader_charge_e": 0.14, "bader_charges_e": {"N1": -0.69, "H2": 0.39, "H3": 0.37, "N4": -0.69, "H5": 0.39, "H6": 0.38}, "work_function_eV": {"the_layer_alone": 4.25, "with_it": 3.62}, "wavenumbers_cm-1": "118 123 175 313 402 480 485 841 1027 1042 1120 1324 1521 1530 3240 3250 3343 3349", "to_the_nearest_spectators_Å": ["H3–H(l) 3.46"], "structure_Å": "N1 0.00 0.00 2.08; H2 -0.77 -0.64 2.34; H3 0.77 -0.09 2.76; N4 -0.53 1.37 2.08; H5 0.23 2.01 2.36; H6 -1.32 1.46 2.74; Ru(s) 0.42 -0.46 -0.03; Ru(s) -0.93 1.86 -0.03; H(l) 2.28 -3.16 2.29"}, "notes": ["Some of the clean face's values are from a cell of another width."], "run_times": ["a search for a fragment's layers with the learned potential PET-MAD (244 atoms): 3,726 s on 16 vCPUs (AMD EPYC).", "anneals by molecular dynamics, and relaxations with a learned potential, and not DFT (124 atoms): 136 s on one shared H100.", "relaxations with a learned potential, and not DFT, 2 runs (124 to 130 atoms): 2 s each on one shared H100.", "rev-vdW-DF2 relaxation of a slab in our DFT code, 9 runs (124 to 130 atoms): 252 to 937 s each on 16 vCPUs (AMD EPYC, Intel Xeon).", "a run of our DFT code that needed more memory (124 atoms): 637 s on 16 vCPUs (AMD EPYC).", "rev-vdW-DF2 single point on a slab in our DFT code, with a search for lower electronic states (124 atoms): 344 s on 32 vCPUs (AMD EPYC).", "a search for a fragment's poses with the learned potential PET-MAD (106 atoms): 143 s on 16 vCPUs (AMD EPYC).", "a search for a fragment's poses among spectators with the learned potential PET-MAD (130 atoms): 389 s on 16 vCPUs (AMD EPYC).", "r²SCAN+rVV10 single point on a slab in our DFT code, with a search for lower electronic states, 2 runs (124 to 130 atoms): 345 to 497 s each on 16 vCPUs (AMD EPYC).", "optB88-vdW single point on a slab in our DFT code, with a search for lower electronic states, 2 runs (124 to 130 atoms): 95 to 394 s each on 16 vCPUs (AMD EPYC, Intel Xeon).", "RPBE single point on a slab in our DFT code, with a search for lower electronic states, 2 runs (124 to 130 atoms): 77 to 89 s each on 16 vCPUs (AMD EPYC).", "rev-vdW-DF2 single point on a slab in our DFT code, with a search for lower electronic states, 2 runs (124 to 130 atoms): 85 to 1,271 s each on 16 vCPUs (AMD EPYC).", "rev-vdW-DF2 force constants of an adsorbate by finite differences in our DFT code (130 atoms): 1,178 s on 16 vCPUs (AMD EPYC)."]}